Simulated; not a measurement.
{"formula": "KSrScSi2O7", "space_group": "P2_1/c", "property": "relaxed structure and formation energy", "method": {"name": "r²SCAN", "program": "dft", "known_error": "On oxides and halides in our tests, it missed measured formation enthalpies by 0.07 eV per atom and volumes by 1% on average. Its competing phases and elements may have used any of our builds. Put on one zero, their energies agreed within 0.13 meV per atom in nine of ten, but about one magnetic run in fifty ended in another state."}, "notes": ["A learned potential took the relaxation's first steps, and DFT finished it. No distortion of lower symmetry was looked for, except any that an order of spins or orbitals brings, so the crystal may be unstable against one.", "The hull is built from a list of measured and predicted phases of these elements, in the same method. Most of those were relaxed by a learned potential and then loosely by DFT, which in a few left the potential's cell as it was.", "In our tests the cohesive energies of 22 transition metals missed by 0.4 eV per atom on average, and a compound carries its elements' errors in proportion.", "A label such as Si1 counts that element's sites, in the structure's order.", "Our list of phases has no other structure of this formula, so none was compared.", "The gap in r²SCAN is typically 20 to 30% too narrow, by our tests."], "structure": {"cell": {"a": 9.448, "b": 5.482, "c": 13.693, "beta": 117.5}, "sites": [["K", "4e", 0.0091, 0.2323, 0.1397], ["Sr", "4e", 0.4713, 0.2297, 0.3258], ["Sc", "4e", 0.266, 0.2356, 0.5238], ["Si", "4e", 0.1677, 0.7424, 0.1431], ["Si", "4e", 0.3309, 0.7216, 0.3834], ["O", "4e", 0.0207, 0.2328, 0.4403], ["O", "4e", 0.1754, 0.7004, 0.7649], ["O", "4e", 0.2629, 0.011, 0.6527], ["O", "4e", 0.2637, 0.5344, 0.622], ["O", "4e", 0.3078, 0.0598, 0.9102], ["O", "4e", 0.3275, 0.5904, 0.9724], ["O", "4e", 0.4843, 0.7482, 0.3602]], "relaxed_in": "r²SCAN", "before_relaxation": {"source": "a measured one from the Crystallography Open Database", "space_group": "P2_1/c", "cell": {"a": 9.446, "b": 5.478, "c": 13.695, "beta": 117.53}, "sites": [["K", "4e", 0.012, 0.2339, 0.1434], ["Sr", "4e", 0.4704, 0.2296, 0.3256], ["Sc", "4e", 0.2656, 0.2358, 0.5238], ["Si", "4e", 0.168, 0.7431, 0.1428], ["Si", "4e", 0.3305, 0.7214, 0.3832], ["O", "4e", 0.0203, 0.233, 0.4403], ["O", "4e", 0.1764, 0.7007, 0.7646], ["O", "4e", 0.264, 0.0098, 0.6524], ["O", "4e", 0.2636, 0.5336, 0.6227], ["O", "4e", 0.3062, 0.0597, 0.9094], ["O", "4e", 0.3268, 0.5904, 0.9717], ["O", "4e", 0.4843, 0.747, 0.361]]}}, "values": {"formation_energy_eV_per_atom": -3.226, "energy_above_hull_meV_per_atom": 0, "cohesive_energy_eV_per_atom": 6.22, "band_gap_eV": 5.66, "gap_is_direct": true, "least_direct_gap_eV": 5.66, "density_g_per_cm3": 3.59, "volume_Å3_per_atom": 13.11, "magnetic_order": "none", "dimensions_of_bonding": 3, "is_polar": false, "nearest_neighbours_Å": {"Si–O": 1.61, "Sc–O": 2.06, "Sr–O": 2.59, "K–O": 2.64}, "neighbours": {"K": "9 O at 2.64 to 3.18 Å and 3 Si (1 at 3.07, 1 at 3.08 and 1 at 3.16 Å) [2 more O at 3.48 to 3.55 Å]", "Sr": "9 O at 2.59 to 2.95 Å [2 more O at 3.39 to 3.45 Å]", "Sc": "6 O at 2.06 to 2.16 Å [ScO₆ octahedron, angles 80 to 103°]", "Si1 and Si2": "4 O at 1.61 to 1.67 Å [SiO₄ tetrahedron, angles 104 to 115°]", "O1": "1 Si at 1.61 Å, 1 Sc at 2.06 Å (Si–O–Sc 170°) and 3 K (1 at 2.79, 1 at 2.91 and 1 at 2.92 Å)", "O2": "2 Si at 1.66 and 1.67 Å (123° apart) and 2 K at 2.64 and 2.92 Å", "O3": "1 Si at 1.63 Å, 1 Sc at 2.16 Å (Si–O–Sc 129°), 2 Sr at 2.68 and 2.73 Å and 1 K at 2.71 Å", "O4": "1 Si at 1.63 Å, 1 Sc at 2.13 Å (Si–O–Sc 149°), 2 Sr at 2.61 and 2.95 Å and 1 K at 2.92 Å", "O5 and O6": "1 Si at 1.61 to 1.62 Å, 1 Sc at 2.10 Å (Si–O–Sc 140 to 155°), 1 Sr at 2.59 to 2.64 Å and 1 K at 2.98 to 3.18 Å", "O7": "1 Si at 1.63 Å, 1 Sc at 2.15 Å (Si–O–Sc 129°) and 3 Sr (1 at 2.67, 1 at 2.77 and 1 at 2.87 Å)"}, "shortest_distances_of_other_pairs_Å": {"Si–Si": 2.92, "Sr–Si": 3.24, "Sc–Si": 3.42, "K–Sc": 3.46, "Sr–Sc": 3.49, "Sr–Sr": 3.63, "K–Sr": 3.91}, "lowest_mixture_of_other_formulas": [{"formula": "K3ScSi2O7", "space_group": "P6_3/mmc", "share_of_atoms": 0.361, "formation_energy_eV_per_atom": -2.916, "structure_is_from": "the Materials Project"}, {"formula": "SrSiO3", "space_group": "C2/c", "share_of_atoms": 0.347, "formation_energy_eV_per_atom": -3.271, "structure_is_from": "the Materials Project"}, {"formula": "SrSc2Si3O10", "space_group": "P2_1/m", "share_of_atoms": 0.222, "formation_energy_eV_per_atom": -3.389, "structure_is_by_analogy": true}, {"formula": "Sc2O3", "space_group": "Ia-3", "share_of_atoms": 0.069, "formation_energy_eV_per_atom": -3.857, "structure_is_from": "the Materials Project"}], "energy_above_that_mixture_meV_per_atom": -16}, "measured": ["Measured at an unlisted temperature: a = 9.446 Å, b = 5.478 Å, c = 13.695 Å and β = 117.53° (Wierzbicka-Wieczorek et al., The Canadian Mineralogist, 2010; COD 9013814). The relaxed volume is 0.1% larger. In the measured cell, the relaxed fractional coordinates put every atom within 0.05 Å of its measured place.", "Measured: volume 13.09 Å³/atom (diffraction)."], "notes_on_the_results": {"notes": ["Through its 9 O, Sr shares faces with 2 Sr and 2 Sc, edges with 1 Sc and 2 Si, and corners with 2 Sr, 1 Sc and 5 Si. Through its 6 O, Sc shares faces with 2 Sr, an edge with 1 Sr, and corners with 1 Sr and 6 Si. Through its 4 O, Si1 shares an edge with 1 Sr, and corners with 2 Sr, 3 Sc and 1 Si (Si–O–Si 123°). Through its 4 O, Si2 shares an edge with 1 Sr, and corners with 3 Sr, 3 Sc and 1 Si (Si–O–Si 123°). That count leaves out K.", "The formation energy is relative to bcc K, fcc Sr (ferromagnetic in r²SCAN, unlike the real metal; the moments lower that metal by about 8 meV per Sr atom), hcp Sc (ferromagnetic in r²SCAN, unlike the real metal; the moments lower that metal by about 40 meV per Sc atom), diamond Si and O₂ molecules.", "The relaxed crystal is itself among the listed phases, and the Materials Project or the COD lists a sample in its space group.", "No moments survive from a start with parallel spins.", "The band gap is direct, at Γ."]}, "run_times": {"relaxation_and_ground_state": ["The learned potential PET-MAD, first guess at the structure, which DFT may not use (48 atoms): 18 s on 4 vCPUs (AMD EPYC).", "r²SCAN single point, 2 runs (48 atoms): 16 s (18 k-points, spin-polarised) and 18 s (60 k-points) on 16 vCPUs (AMD EPYC).", "r²SCAN relaxation (48 atoms, 18 k-points, 5 steps): 17 s on 16 vCPUs (AMD EPYC).", "r²SCAN single point with band energies, 2 runs (48 atoms, 18 k-points): 10 s (bands at 5 k-points) and 31 s (bands at 55 k-points) on 16 vCPUs (AMD EPYC).", "Together these used 26 vCPU-minutes."]}}